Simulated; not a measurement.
{"formula": "C2H14F2Fe2N2O10S2", "space_group": "P-1", "property": "band gap", "method": {"name": "HSE06, without phonons or spin–orbit coupling", "program": "dft", "known_error": "In our tests on 44 magnetic insulators of 3d metals, HSE06 missed the measured gap, mostly an edge of absorption, by 0.7 eV on average, and was usually too wide."}, "notes": ["The least direct gap is taken within one spin.", "Excitations within a partly filled d shell can absorb light far below this gap.", "Coordinates of k are in the reciprocal axes of the conventional cell.", "The remaining notes are on the crystal's structure and ground state.", "r²SCAN+U+rVV10 can choose the wrong magnetic order, or give one to a crystal that really has none."], "values": {"band_gap_eV": 4.39, "gap_type": "between opposite spins", "valence_top_at": "zone-boundary point k = (0, 0, 0.5)", "conduction_bottom_at": "zone-boundary point k = (0, 0.5, 0.5)", "least_direct_gap_eV": 4.42, "least_direct_gap_at": "Γ", "sizes_of_the_largest_moments_within_atomic_spheres_μB": {"Fe": 3.44}}, "structure": {"cell": {"a": 4.958, "b": 7.272, "c": 9.082, "alpha": 72.37, "beta": 85.72, "gamma": 72.39}, "sites": [["N", "2i", 0.0864, 0.219, 0.5484], ["H", "2i", 0.07, 0.7882, 0.5175], ["H", "2i", 0.1106, 0.1062, 0.652], ["H", "2i", 0.1922, 0.5613, 0.3651], ["H", "2i", 0.1673, 0.4176, 0.6538], ["H", "2i", 0.277, 0.194, 0.4919], ["H", "2i", 0.4602, 0.9494, 0.1695], ["H", "2i", 0.4708, 0.7414, 0.1533], ["Fe", "1a", 0, 0, 0], ["Fe", "1c", 0, 0.5, 0], ["C", "2i", 0.0091, 0.4187, 0.5762], ["O", "2i", 0.2874, 0.9033, 0.8256], ["O", "2i", 0.2483, 0.3133, 0.2056], ["O", "2i", 0.3548, 0.5477, 0.8524], ["O", "2i", 0.343, 0.8613, 0.1746], ["O", "2i", 0.3887, 0.7834, 0.6014], ["S", "2i", 0.4456, 0.7267, 0.77], ["F", "2i", 0.0856, 0.2577, 0.9263]], "relaxed_in": "r²SCAN+U+rVV10 (U = 2.5 eV on Fe)", "starting_structure": "a measured one from the Crystallography Open Database"}, "ground_state": {"method": "r²SCAN+U+rVV10", "program": "dft", "energy_above_hull_meV_per_atom": 52, "band_gap_eV": 3.68, "magnetic_order": "ferrimagnetic"}, "notes_on_the_results": {"notes": ["The valence top is in the spin of the positive moments, and the conduction bottom in the other.", "The remaining notes are on the crystal's structure and ground state.", "Its opposed Fe moments are equal, as in an antiferromagnet, and it counts as ferrimagnetic only because no symmetry relates their sites."]}, "run_times": {"this_property": ["HSE06 single point with band energies (34 atoms, 24 k-points, bands at 7 k-points, spin-polarised): 77 s on 16 vCPUs (AMD EPYC)."]}}